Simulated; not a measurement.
{"formula": "Zr5Mn4Au", "space_group": "P4/mmm", "property": "relaxed structure and formation energy", "method": {"name": "r²SCAN", "program": "dft", "known_error": "On magnetic metals in our tests, it missed measured formation enthalpies by 0.08 eV per atom and volumes by 2% on average. Its competing phases and elements may have used any of our builds. Put on one zero, their energies agreed within 0.13 meV per atom in nine of ten, but about one magnetic run in fifty ended in another state."}, "notes": ["A learned potential took the relaxation's first steps, and DFT finished it. No distortion of lower symmetry was looked for, except any that an order of spins or orbitals brings, so the crystal may be unstable against one.", "The values with spin–orbit coupling rest on a further run, with no atom moved and the spins started along c. All the others leave it out.", "The hull is built from a list of measured and predicted phases of these elements, in the same method. Most of those were relaxed by a learned potential and then loosely by DFT, which in a few left the potential's cell as it was.", "In our tests the cohesive energies of 22 transition metals missed by 0.4 eV per atom on average, and a compound carries its elements' errors in proportion.", "The states at the Fermi level are averaged over about 0.1 eV.", "A label such as Zr1 counts that element's sites, in the structure's order.", "The formation energy is relative to ω-Zr (lower in r²SCAN than its usual form), antiferromagnetic δ-Mn (lower in r²SCAN than its usual form) and fcc Au.", "Our list of phases has no other structure of this formula, so none was compared.", "r²SCAN can give a metal moments that are too large, or that the real one lacks, and can choose the wrong order.", "r²SCAN's large moments on Mn made several metals' volumes over 5% too large in our tests."], "caution": "Some of these results are doubtful; see the notes after them.", "values": {"formation_energy_eV_per_atom": -0.131, "energy_above_hull_meV_per_atom": 121, "cohesive_energy_eV_per_atom": 4.61, "band_gap_eV": 0.0, "states_at_fermi_level_per_eV_per_atom": 0.73, "unenhanced_sommerfeld_coefficient_mJ_per_K2_per_mol_of_atoms": 1.72, "density_g_per_cm3": 7.57, "volume_Å3_per_atom": 19.15, "magnetic_order": "antiferromagnetic", "kind_of_order_is_decided_in_this_method": false, "net_moment_μB_per_formula_unit": 0.0, "formation_energy_with_spin_orbit_eV_per_atom": -0.138, "band_gap_with_spin_orbit_eV": 0.0, "states_at_fermi_level_with_spin_orbit_per_eV_per_atom": 0.73, "dimensions_of_bonding": 3, "is_polar": false, "nearest_neighbours_Å": {"Zr–Mn": 2.92, "Zr–Au": 3.0}, "neighbours": {"Zr1": "8 Mn at 2.93 Å and 4 Zr at 3.12 Å [cuboctahedron]", "Zr2": "8 Mn (4 at 2.94 and 4 at 2.98 Å) and 4 Zr at 3.12 Å [cuboctahedron]", "Zr3": "4 Mn at 2.92 Å, 4 Au at 3.00 Å and 4 Zr at 3.12 Å [cuboctahedron]", "Mn1": "8 Zr (4 at 2.93 and 4 at 2.98 Å) and 4 Mn at 3.12 Å [cuboctahedron]", "Mn2": "8 Zr (4 at 2.92 and 4 at 2.94 Å) and 4 Mn at 3.12 Å [cuboctahedron]", "Au": "8 Zr at 3.00 Å and 4 Au at 3.12 Å [cuboctahedron]"}, "shortest_distances_of_other_pairs_Å": {"Mn–Au": 3.95}, "lowest_mixture_of_other_formulas": [{"formula": "ZrMn2", "space_group": "P6_3/mmc", "share_of_atoms": 0.6, "formation_energy_eV_per_atom": -0.171, "structure_is_from": "the Materials Project"}, {"formula": "Zr3Au", "space_group": "Pm-3n", "share_of_atoms": 0.4, "formation_energy_eV_per_atom": -0.375, "structure_is_from": "the Materials Project"}], "energy_above_that_mixture_meV_per_atom": 121}, "structure": {"cell": {"a": 3.12, "c": 19.677}, "sites": [["Zr", "1a", 0, 0, 0], ["Zr", "2g", 0, 0, 0.2002], ["Zr", "2g", 0, 0, 0.3965], ["Mn", "2h", 0.5, 0.5, 0.0983], ["Mn", "2h", 0.5, 0.5, 0.2993], ["Au", "1d", 0.5, 0.5, 0.5]], "relaxed_in": "r²SCAN", "before_relaxation": {"source": "a guess, made by putting other elements into a known structure and scaling its cell", "space_group": "P4/mmm", "cell": {"a": 3.233, "c": 16.141}, "sites": [["Zr", "1a", 0, 0, 0], ["Zr", "2g", 0, 0, 0.1967], ["Zr", "2g", 0, 0, 0.3893], ["Mn", "2h", 0.5, 0.5, 0.0987], ["Mn", "2h", 0.5, 0.5, 0.2986], ["Au", "1d", 0.5, 0.5, 0.5]]}}, "notes_on_the_results": {"notes": ["The crystal's relaxation moved far from the starting structure.", "The magnetic order is undecided, since the lowest states are too close to rank with confidence."]}, "run_times": {"relaxation_and_ground_state": ["The learned potential PET-OMat, first guess at the structure, which DFT may not use (10 atoms): 11 s on 4 vCPUs (AMD EPYC).", "r²SCAN single point, 3 runs (10 atoms, spin-polarised): from 23 s (50 k-points) to 64 s (288 k-points, light settings) on 4 vCPUs (AMD EPYC), summing to 2.4 min.", "r²SCAN single point (20 atoms, 144 k-points, spin-polarised, light settings): 87 s on 16 vCPUs (AMD EPYC).", "r²SCAN relaxation, 11 runs (spin-polarised): from 18 s (10 atoms, 196 k-points, 5 steps) to 83 s (20 atoms, 242 k-points, 5 steps) on 16 vCPUs (AMD EPYC), summing to 7.2 min.", "r²SCAN single point, 12 runs (10 atoms, spin-polarised, light settings): from 19 s to 38 s (both of those: 242 k-points) on 4 vCPUs (AMD EPYC), summing to 5.6 min.", "r²SCAN single point, 28 runs (spin-polarised): from 13 s (20 atoms, 121 k-points, light settings) to 68 s (40 atoms, 64 k-points, light settings) on 16 vCPUs (AMD EPYC), summing to 12 min.", "r²SCAN single point with band energies (20 atoms, 242 k-points, bands at 104 k-points, spin-polarised): 85 s on 16 vCPUs (AMD EPYC).", "r²SCAN single point with density of states (20 atoms, 81 k-points, 648-point k-mesh for the density of states, spin-polarised): 37 s on 16 vCPUs (AMD EPYC).", "r²SCAN+SOC single point with density of states (20 atoms, 81 k-points, 648-point k-mesh for the density of states): 3.7 min on 16 vCPUs (AMD EPYC).", "Together these used 7.4 vCPU-hours."]}}